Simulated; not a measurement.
{"formula": "MnFe2Cl8", "space_group": "C2/m", "property": "refractive index and optical absorption", "method": {"name": "r²SCAN+U+rVV10 by independent particles, moved to HSE06's gap, without excitons, local fields, phonons or spin–orbit coupling", "program": "dft", "known_error": "We have no test on magnets, and in our tests on 54 other crystals with direct gaps over 1.2 eV, it missed the refractive index measured below the gap by 3% on average."}, "notes": ["In a magnet one shift for all transitions is crude, and those within an ion's own shell, which colour many such crystals, are missing. Local fields would lower the index and the absorption most for light polarised perpendicular to its chains.", "The onsets share the error of HSE06's gap. In our tests on 44 magnetic insulators of 3d metals, HSE06 missed the measured gap, mostly an edge of absorption, by 0.7 eV on average, and was usually too wide.", "The remaining notes are on the crystal's structure and ground state.", "In our tests on five chlorides and bromides, the gap in r²SCAN with a U was up to 1.5 eV too narrow.", "r²SCAN+U+rVV10 can choose the wrong magnetic order, or give one to a crystal that really has none."], "caution": "The crystal's structure or ground state is in some doubt; see the notes after the results.", "values": {"refractive_index_at_long_wavelengths": 1.88, "electronic_permittivity": 3.54, "refractive_index_at_589_nm": 1.98, "refractive_index_at_589_nm_by_polarisation": {"along b": 1.86, "at 18° from c": 2.01, "at 22° from a": 2.06}, "birefringence_at_long_wavelengths": 0.147, "birefringence_at_589_nm": 0.195, "abbe_number": 9.3, "onset_of_direct_absorption_at_1_per_μm_eV": 2.95, "onset_above_band_gap_eV": 0.05, "onset_of_direct_absorption_at_10_per_μm_eV": 3.14, "direct_absorption_at_589_nm_per_μm": 0, "efficiency_of_an_ideal_solar_cell_0.5_μm_thick_by_direct_absorption_percent": 5.2}, "structure": {"cell": {"a": 12.679, "b": 7.42, "c": 6.017, "beta": 93.77}, "sites": [["Mn", "2a", 0, 0, 0], ["Fe", "4i", 0.1768, 0, 0.6258], ["Cl", "4i", 0.1677, 0, 0.2545], ["Cl", "4i", 0.3408, 0, 0.7394], ["Cl", "8j", 0.0864, 0.231, 0.7609]], "relaxed_in": "r²SCAN+U+rVV10 (U = 1.7 eV on Mn and 2.5 eV on Fe)", "starting_structure": "a calculated one from the Alexandria database"}, "ground_state": {"method": "r²SCAN+U+rVV10", "program": "dft", "energy_above_hull_meV_per_atom": 52, "magnetic_order": "antiferromagnetic"}, "notes_on_the_results": {"notes": ["Every transition is moved up by 0.78 eV, which makes the least direct gap 2.90 eV, as in HSE06. That is also its band gap.", "The transition across r²SCAN+U+rVV10's least direct gap is forbidden or nearly so: its Kane energy 2|p|²/m is under 0.01 eV. No transition at that point up to 3.0 eV higher has a mean Kane energy of 1 eV.", "Some polarisation reaches 1 per μm at 2.94 eV, and at 3.10 eV all of them do, a spread of 0.16 eV. The first polarisation lies at 25° from c and the last at 44° from a, 74° apart.", "Up to 10 eV, the mean ε₂, smoothed by 0.1 eV, has peaks of 3.2 at 3.9 eV, 1.5 at 5.2 eV, 1.8 at 5.8 eV and 1.8 at 6.8 eV.", "Sunlight (AM1.5G) offers 2.4 mA/cm² above the band gap of 2.90 eV, of which a film 500 nm thick on a mirror, with no reflection at its front, absorbs 2.2. With only the radiative loss of a perfect absorber with that gap, a film's efficiency would be 5.2%.", "The remaining notes are on the crystal's structure and ground state.", "The crystal's relaxation moved far from the starting structure."]}, "run_times": {"this_property": ["HSE06 single point with band energies (22 atoms, 18 k-points, bands at 6 k-points, spin-polarised): 40 s on 32 vCPUs (AMD EPYC).", "r²SCAN+U+rVV10 single point with independent-particle optics (22 atoms, 72 k-points, 36-point k-mesh for the optics, 235 bands, k·p interpolation between the k-points, spin-polarised): 3.1 min on 16 vCPUs (Intel Xeon).", "r²SCAN+U+rVV10 single point with independent-particle optics (22 atoms, 72 k-points, 1 k-point for the optics, 69 empty bands, spin-polarised): 82 s on 16 vCPUs (Intel Xeon).", "Together these used 93 vCPU-minutes."]}}